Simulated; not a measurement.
{"formula": "PtTlH4", "space_group": "C2/c", "property": "plasma frequency and Fermi velocity", "method": {"name": "r²SCAN", "program": "The DFT code and BoltzTraP2 26.3.1", "known_error": "In our tests on 28 metals, its plasma frequencies missed the measured ones by 13% in the median and were mostly too high, most of all in the magnets Fe and FeSn, at 1.7 and 2.6 times the measured."}, "notes": ["BoltzTraP2 interpolated the bands from 16371 irreducible k-points. The sums over the Fermi surface are at 300 K, without spin–orbit coupling. The plasma frequency is Drude's, unscreened. All electrons are taken to have one mean free path λ, which isn't calculated. Correlations that make electrons heavier are left out."], "caution": "Some of these results are doubtful; see the notes after them.", "structure": {"cell": {"a": 5.739, "b": 11.192, "c": 5.415, "beta": 103.51}, "sites": [["Pt", "4e", 0, 0.0265, 0.25], ["Tl", "4e", 0, 0.353, 0.25], ["H", "8f", 0.0112, 0.102, 0.988], ["H", "8f", 0.2057, 0.4629, 0.675]], "relaxed_in": "r²SCAN", "starting_structure": "a calculated one from the Alexandria database"}, "values": {"plasma_frequency_eV": 1.81, "rms_fermi_velocity_1e5_m_per_s": 6.58, "resistivity_times_mean_free_path_1e-16_ohm_m2": 109, "lowest_plasma_frequency_eV": 0.75, "highest_plasma_frequency_eV": 2.92, "resistivity_times_mean_free_path_along_best_axis_1e-16_ohm_m2": 44.4, "resistivity_times_mean_free_path_along_worst_axis_1e-16_ohm_m2": 437}, "ground_state": {"method": "r²SCAN", "program": "dft", "energy_above_hull_meV_per_atom": 75, "magnetic_order": "none"}, "notes_on_the_results": {"notes": ["The plasma frequency is 2.92 eV at 2° from c, 0.84 at 2° from the normal to the bc plane and 0.75 along b, with a root mean square of 1.81. On their own k-mesh, these sums have 0.041 states per eV and atom at the Fermi level.", "The resistivity times λ is 44.4 × 10⁻¹⁶ Ω m² at 2° from c, 366 at 2° from the normal to the bc plane and 437 along b, with a harmonic mean of 109.", "Its free electrons move almost only along one direction. Such a metal often opens a gap by a Peierls distortion, which needs a larger cell or less symmetry than the relaxation allows.", "The remaining notes are on the crystal's structure and ground state.", "The crystal's relaxation moved far from the starting structure."]}, "run_times": {"this_property": ["r²SCAN single point with band energies, 20 runs (12 atoms, 270 k-points): from 9 s (bands at 159 k-points) to 47 s (bands at 2,338 k-points) on 16 vCPUs, summing to 8.1 min.", "BoltzTraP2, band interpolation and Boltzmann transport, 4 runs (12 atoms, 2 bands): from 3 s (380 irreducible k-points) to 37 s (2,713 irreducible k-points) on 4 vCPUs (AMD EPYC), summing to 51 s.", "BoltzTraP2, band interpolation and Boltzmann transport, 2 runs (12 atoms, 2 bands): 2.5 min (7,705 irreducible k-points) and 11 min (16,371 irreducible k-points) on 32 vCPUs (AMD EPYC).", "Together these used 9.3 vCPU-hours."]}}